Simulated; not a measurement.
{"formula": "CaCo2Ga", "space_group": "R-3m", "property": "orbital make-up of the electronic states", "method": {"name": "r²SCAN, with Löwdin's projections of the states", "program": "our DFT code", "known_error": "In our tests on 61 crystals, our DFT code and VASP agreed within 0.05 eV on a centre and 1 point on a share nine times in ten, but another choice of orbitals often changes a share by 10 to 60% of itself, and typically moves a centre by 0.1 eV, or by 0.3 for an early metal's d and 0.7 for a metal's p."}, "notes": ["Our DFT code projects the states on free atoms' orbitals, made orthogonal by Löwdin's method, and our own script averages over energy, so counts and shares are approximate.", "A shell's centre is the mean energy of the middle 80% of its filled states, over all its element's atoms, and its marks are the means around their 10% and 90% points. Its count includes its share of the bonds, so a formally empty shell has one too.", "Energies are from the Fermi level, and states are counted down to −12 eV, or −17 for Ga 4s and Ga 4p. A shell may have gaps between its marks, so its centre is a mean and needn't be a level. Weight in a distant band can pull a mark far out, and the centre too.", "Densities of states are of both spins, and are converged to about 5%, except beside narrow peaks and in dips. Those at the Fermi level are averaged over about 0.1 eV, so beside a steep edge they take in its tail.", "The rest of the states lies in shells that aren't named, such as most elements' outer s, or in no orbital, as between the atoms. Most metals' empty p shells aren't projected on, so their neighbours' counts and shares take in part of that weight.", "The empty d shell of Ca is projected on for the shares, and not for the counts.", "The d shell of Ca is wide enough to take in part of the neighbours' states, so its weight at the Fermi level can be too high.", "The remaining notes are on the crystal's structure and ground state.", "r²SCAN puts the magnetic metals Cr, Fe and Co too low in energy beside many of their compounds, so one that has been made can seem unstable, most of all where that element is among its competing phases.", "r²SCAN can give a metal moments that are too large, or that the real one lacks, and can choose the wrong order."], "caution": "The crystal's structure or ground state is in some doubt; see the notes after the results.", "structure": {"cell": {"a": 4.132, "c": 15.286}, "sites": [["Ca", "3a", 0, 0, 0], ["Co", "6c", 0, 0, 0.1794], ["Ga", "3b", 0, 0, 0.5]], "relaxed_in": "r²SCAN", "starting_structure": "a calculated one from the Alexandria database"}, "values": {"filled_shells": {"Co 3d": {"electrons_per_atom": 7.9, "centre_eV": -2.38, "lower_mark_eV": -4.0, "upper_mark_eV": -1.0}, "Ga 4s": {"electrons_per_atom": 1.4, "centre_eV": -7.08, "lower_mark_eV": -8.6, "upper_mark_eV": -3.1}, "Ga 4p": {"electrons_per_atom": 3.0, "centre_eV": -2.82, "lower_mark_eV": -5.0, "upper_mark_eV": -0.7}}, "states_at_the_fermi_level_per_eV_per_atom": 0.37, "mean_states_per_eV_per_atom_in_ranges_from_the_fermi_level": {"−1.5 to 0 eV": 0.85, "−0.3 to 0 eV": 0.35, "0 to 0.3 eV": 0.38, "0 to 1.5 eV": 0.75}, "shares_at_the_fermi_level_percent": {"Co 3d": 52, "Ga 4p": 27, "Ca 3d": 8, "Ga 4s": 2, "the rest": 12}, "states_at_the_fermi_level_per_eV_per_atom_of_its_element": {"Ca 3d": 0.11, "Co 3d": 0.39, "Ga 4s": 0.026, "Ga 4p": 0.39}}, "ground_state": {"method": "r²SCAN", "program": "our DFT code", "energy_above_hull_meV_per_atom": 101, "magnetic_order": "antiferromagnetic", "kind_of_order_is_decided_in_this_method": false}, "notes_on_the_results": {"notes": ["Within 1.5 eV of the Fermi level the density of states, per eV and atom and averaged over about 0.1 eV, is highest (1.93) at +0.75 eV. It stays above half of that from +0.63 to +0.88 eV. Within 1.5 eV of the Fermi level it is lowest (0.30) at −0.35 eV.", "The remaining notes are on the crystal's structure and ground state.", "The magnetic order is undecided, since the lowest states are too close to rank with confidence."]}, "run_times": {"this_property": ["Our DFT code, r²SCAN single point with density of states, 2 runs (8 atoms, 10×10×10 k-mesh, 19×19×19 k-mesh for the density of states, spin-polarised): 47 to 51 s each on 16 vCPUs (AMD EPYC).", "Of these, the runs added for the analysis of the shells (methods run: r²SCAN) used 14 vCPU-minutes.", "Of these, the runs added for the analysis of the Fermi level (methods run: r²SCAN) used 13 vCPU-minutes.", "A calculation may also rest on runs that weren't added for it."]}}